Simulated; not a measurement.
{"formula": "TiVMnN", "space_group": "I4mm", "property": "magnetic ground state among collinear orders", "method": {"name": "r²SCAN", "program": "dft", "known_error": "On metals of V to Ni other than oxides and halides in our tests, it told rightly whether a magnet has a net moment or is an antiferromagnet in 82 of 96, made strong magnets' net moments 14% too large on average, and gave moments to 13 of 22 that have no magnetic order. Its competing phases and elements may have used any of our builds. Put on one zero, their energies agreed within 0.13 meV per atom in nine of ten, but about one magnetic run in fifty ended in another state."}, "notes": ["The moments are spins alone, and a site's is that within a sphere whose radius is about 0.4 of its atom's shortest bond.", "The polarisation is averaged over about 0.1 eV.", "Moments that are too large can reverse the polarisation's sign, as they do in iron.", "In our tests r²SCAN made most magnetic metals' net moments too large, a few by over half. A weak moment can be several times too large, and even a large one may not be real."], "caution": "Some of these results are doubtful; see the notes after them.", "values": {"magnetic_order": "ferrimagnetic", "kind_of_order_is_decided_in_this_method": true, "net_moment_μB_per_formula_unit": 0.68, "magnetisation_T": 0.17, "site_moments_μB": {"Ti": -0.06, "V": -1.26, "Mn": 2.32}, "spin_polarisation_at_fermi_level_percent": 49, "list_of_orders": [{"order": "the ground state's order (spins opposed in all of the Mn–V pairs at 2.45 Å and all at 3.89 Å)", "energy_meV_per_magnetic_atom": 0}, {"order": "spins opposed in all of the Mn–V pairs at 2.45 Å and none at 3.89 Å", "energy_meV_per_magnetic_atom": 35}, {"order": "no moments", "energy_meV_per_magnetic_atom": 176}]}, "structure": {"cell": {"a": 3.027, "c": 10.148}, "sites": [["Ti", "2a", 0, 0, 0], ["V", "2a", 0, 0, 0.3106], ["Mn", "2a", 0, 0, 0.6936], ["N", "2a", 0, 0, 0.5065]], "relaxed_in": "r²SCAN", "starting_structure": "a calculated one from the Alexandria database"}, "ground_state": {"method": "r²SCAN", "program": "dft", "energy_above_hull_meV_per_atom": 97}, "notes_on_the_results": {"notes": ["By their coarse meshes of k-points, the list's energies can be several meV off.", "Spins are opposed in all of the Mn–V pairs at 2.45 Å and in none of the Mn–Mn pairs at 3.03 Å. The pairs that N bridges at over 140° are Mn–N–V at 3.89 Å (180°), all opposed.", "This is the lowest state found from 16 collinear starts. The list's distances and energies, per V or Mn atom, are from rougher runs with fewer k-points, on the structure relaxed from parallel spins. Some spins of a parallel start turned over by themselves, so there is no relaxed parallel state to compare with."]}}